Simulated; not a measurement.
{"property": "core-level binding energies and their shifts (XPS)", "surface": "amorphous Al₂O₃ with 7.2 F per nm²", "species": "ZrCl4 (zirconium tetrachloride), adsorbed whole. Its Zr is bonded to 1 F and 1 O of the surface; 1 of its Cl is bonded to 1 Al of the surface. Within the slab 2 Al–O bonds opened and 2 Al–O bonds formed.", "structure_from": "r²SCAN+rVV10 in our DFT code relaxed it, after a search with a learned potential. It's a structure in which the adsorbate stays whole, but not the lowest. In that functional it lies at -1.65 eV from the clean slab and the free adsorbate.", "series": ["Core levels after adsorption of compounds of Zr on amorphous Al₂O₃ with 7.2 F per nm², changing the ligands", "Core levels after adsorption of the compounds MCl4 on amorphous Al₂O₃ with 7.2 F per nm², changing the central atom M", "Core levels after adsorption of ZrCl4 on amorphous Al₂O₃, changing how the surface is ended"], "slab": "The slab was cut from a glass that the learned potential PET-MAD-S 1.6 quenched from the melt, and that r²SCAN+rVV10 relaxed to zero stress. Its lower part is held, and carries three split water molecules. That potential placed the water, and annealed the slab, and r²SCAN+rVV10 then chose among several forms. The top's F atoms took the places of the hydroxyls from four split water molecules. Here its cell has 36 Al, 53 O, 8 F, 6 H, Zr and 4 Cl in all, on 1.11 nm², which makes 0.90 of the added species per nm². This is one patch of 1.1 nm² of one glass, whose sites differ from each other and from other patches'. The clean face is metastable, as a rearranged form of a slab of 103 atoms lies about 1.2 eV lower in r²SCAN+rVV10.", "definition": "A binding energy is the energy that takes one electron out of that atom's core shell, with the other electrons relaxed and the nuclei held, as in the main line of an X-ray photoelectron spectrum (XPS). It counts from the clean face's vacuum level, with the substrate's own lines held where they are on the clean face, as spectra are aligned in practice. A measured spectrum counts from the sample's Fermi level, and so lies several eV lower, so it's the distances between the lines here, the substrate's included, that compare with one. A shift is this line less the other, so that a positive one is a higher binding energy. Its initial-state part is the change in the depth of the shell's Kohn–Sham level without a hole, and its final-state part is the rest, which is negative where the hole is better screened. Satellites, multiplets and vibrations are left out.", "method": "Plane-wave PAW DFT in VASP 6.6.1, in r²SCAN, HSE06 and PBEsol, all on that one structure, with a cutoff of 450 eV, real-space projectors, Gaussian smearing of 0.05 eV, the Γ point, and the Coulomb kernel cut off across the vacuum. The PAW files are Al_GW, O, F, H, Zr_sv and Cl_GW. Each energy is the difference of two self-consistent total energies, with and without the hole (ΔSCF). The hole is spherical and has no spin, and the rest of the core is frozen. The runs have no spin. The electron leaves the slab. Our own classical correction turns the thin slab, with a hole in every cell, into a thick solid with one hole. It treats the hole as a charge in a layered dielectric (after Komsa and Pasquarello, Phys. Rev. Lett. 110, 095505, 2013), whose permittivity is the slab's own answer to a field in r²SCAN. With a hole the bands' fillings are held, with few or no empty bands, so VASP's warnings of too few bands and of their order are expected. The energy is minimised until a step gains under 3 meV, or for at most 16 steps (twice, if those still gain over 30), in PBEsol from the ground state's orbitals, and then in each other functional from the last one's. That aims at the state which grows out of the ground state, though where the hole pulls an empty level down, electrons can drift into it. Charges are Bader's, from critic2, and count the hole's own. They're only a rough guide to a shift, since a hole makes its atom's basin swell, and the border between two atoms of one element moves easily. So a species' gain of Bader electrons overstates what the hole draws from the slab, most of all where its atom is bonded to the surface. A bond here is a distance within about 0.4 Å of the sum of two covalent radii.", "scale": "The calculation gives only differences, so each functional is made to match one measured line of each element, which no shift depends on: Zr 3d5/2 at 178.8 eV from the Fermi level in zirconium (as given by the X-Ray Data Booklet), with HSE06 made to match r²SCAN on ZrCl4 gas instead; Cl 2p3/2 at 207.39 eV in HCl gas (as given by Beach, 1985); Al 2p3/2 at 72.7 eV from the Fermi level in aluminium (as given by Preobrajenski et al., 2021), with HSE06 made to match r²SCAN on AlCl3 gas instead; O 1s at 539.9 eV in H2O gas (as given by Ozaki et al., 2016); F 1s at 694.31 eV in HF gas (as given by Beach, 1985). ", "known_errors": "Our lab check was on OH, water and small molecules on oxides, half of them on TiO₂. r²SCAN missed 14 measured shifts between two lines of one element in one sample by 0.30 eV on average, or 11% of their mean size (HSE06 by 0.31 eV and PBEsol by 0.29 eV), and by 1.1 at most, and had the right sign in 14 of the 14 of 0.2 eV or more. It missed 4 distances between lines of unlike elements by 0.34 eV on average, or 0.16% (HSE06 by 0.26 eV and PBEsol by 0.53 eV), and by 0.5 at most. That met our own marks. It had no case like this one, with such a species on this sort of substrate, so these values' errors may be larger. A transition metal's own line in a compound is less sure: r²SCAN missed 6 measured shifts of Ti, Cr, Fe and Co between gases by 0.45 eV on average, or 18% (HSE06 by 0.30 eV). The scale of Zr and Al is set in a metallic crystal, and carries over to other materials less well. On such scales r²SCAN's binding energies of gases were off from measurements by -0.1 to +0.1 eV for Sn, -1.2 to -0.3 eV for Ti, -1.1 to -0.3 eV for Cr, +0.3 to +0.4 eV for Fe and +0.2 to +0.9 eV for Co (at most 0.3%), and no other element was tested. A distance between such a line and another element's has that error too, and shifts between like compounds should be surer. On the molecules by which we chose the PAW files, r²SCAN's shifts differed on average from those of all-electron PySCF, whose whole core relaxes, by 0.05 eV for Zr (2%; 4 molecules; 0.05 eV in the final-state part alone), 0.09 eV for Cl (3%; 7 molecules; 0.03 eV in the final-state part alone), 0.15 eV for Al (6%; 6 molecules; 0.09 eV in the final-state part alone), 0.03 eV for O (2%; 8 molecules; 0.05 eV in the final-state part alone) and 0.03 eV for F (3%; 8 molecules; 0.01 eV in the final-state part alone). In tests on a few insulators and semiconductors, a line moved by 0.03 eV on average and 0.16 at most with the holes twice as far apart, at the same coverage (21 holes, in PBEsol); by 0.03 eV on average and 0.10 at most with a thicker slab (9 holes, in PBEsol); by 0.01 eV on average and 0.08 at most with a finer k-mesh (15 holes, in PBEsol); by 0.03 eV on average and 0.13 at most with a cutoff of 600 eV and exact projectors (9 holes, in r²SCAN). Between our thin slabs of one compound, the distance of the substrate's own lines from each other varies by up to about 0.4 eV (0.7 in SrTiO₃). No shift of a surface species from a free molecule was checked against measurements, and such a one also has the error of the face's vacuum level. The lines are for this coverage, and include the field of the species in the other cells. In three PBEsol tests outside metals, a quarter of the coverage moved a line by 0.14 to 0.37 eV, or 14 to 27% of the species' change to the vacuum level. A line also depends on its structure: bonds 0.02 Å shorter moved one molecule's Hf 4f by 0.22 eV.", "not_calculated": "The lines of 4 further sorts of atom in or beside the species.", "substrate": {"about": "Its own lines are of a hole on one atom near the clean slab's middle, which is only 5 Å under its outermost atoms, moved by their initial-state shifts to the mean of that element's atoms there.", "binding_energy_eV": {"Al 2p3/2": {"r²SCAN": 81.18, "HSE06": 81.2, "PBEsol": 80.92}, "O 1s": {"r²SCAN": 537.72, "HSE06": 537.72, "PBEsol": 537.74}}, "standard_deviation_of_those_atoms'_levels_in_r²SCAN_eV": {"Al": 0.41, "O": 0.36}, "electronic_permittivity_in_the_slab's_middle_in_r²SCAN": 2.8, "change_of_the_vacuum_level_from_the_clean_face's_in_r²SCAN_eV": 0.36}, "lines": [{"line": "Zr 3d5/2", "atom": "Zr1", "which_is": "Zr in ZrCl4, bonded to 4 Cl, and to F and O of the surface", "atoms_like_it_with_itself": 1, "bond_lengths_ang": {"Cl": [2.31, 2.36, 2.41, 2.57], "surface F": [2.14], "surface O": [2.5]}, "height_over_the_clean_face's_outermost_heavy_atom_ang": 0.7, "binding_energy_eV": {"r²SCAN": 188.83, "HSE06": 188.87, "PBEsol": 188.36}, "shifts": [{"from": "free ZrCl4's Zr bonded to 4 Cl", "eV": {"r²SCAN": -0.52, "HSE06": -0.48, "PBEsol": -0.59}, "initial-state_part_in_r²SCAN_eV": 0.32, "final-state_part_in_r²SCAN_eV": -0.84}], "in_r²SCAN": {"bader_charge_without_and_with_the_hole_e": [2.46, 2.41], "species'_gain_of_bader_electrons_with_the_hole": 0.21, "correction_for_the_hole's_images_already_included_eV": 3.12}}, {"line": "Cl 2p3/2", "atom": "Cl2", "which_is": "Cl in ZrCl4, bonded to Zr, and to Al of the surface", "atoms_like_it_with_itself": 1, "bond_lengths_ang": {"Zr": [2.57], "surface Al": [2.29]}, "height_over_the_clean_face's_outermost_heavy_atom_ang": 0.5, "binding_energy_eV": {"r²SCAN": 205.57, "HSE06": 205.62, "PBEsol": 205.55}, "shifts": [{"from": "free ZrCl4's Cl bonded to Zr", "eV": {"r²SCAN": -0.43, "HSE06": -0.41, "PBEsol": -0.46}, "initial-state_part_in_r²SCAN_eV": 0.21, "final-state_part_in_r²SCAN_eV": -0.64}], "in_r²SCAN": {"bader_charge_without_and_with_the_hole_e": [-0.71, 0.03], "species'_gain_of_bader_electrons_with_the_hole": 0.13, "correction_for_the_hole's_images_already_included_eV": 3.04}}, {"line": "Cl 2p3/2", "atom": "Cl3", "which_is": "Cl in ZrCl4, bonded to Zr", "atoms_like_it_with_itself": 3, "bond_lengths_ang": {"Zr": [2.31]}, "height_over_the_clean_face's_outermost_heavy_atom_ang": 3.0, "binding_energy_eV": {"r²SCAN": 204.87, "HSE06": 204.89, "PBEsol": 204.88}, "shifts": [{"from": "free ZrCl4's Cl bonded to Zr", "eV": {"r²SCAN": -1.13, "HSE06": -1.13, "PBEsol": -1.13}, "initial-state_part_in_r²SCAN_eV": -0.3, "final-state_part_in_r²SCAN_eV": -0.83}], "in_r²SCAN": {"bader_charge_without_and_with_the_hole_e": [-0.55, 0.12], "species'_gain_of_bader_electrons_with_the_hole": 0.14, "range_of_the_like_atoms'_initial-state_shifts_from_this_one_eV": [-0.11, 0.14], "correction_for_the_hole's_images_already_included_eV": 3.26}}, {"line": "Al 2p3/2", "atom": "Al4", "which_is": "surface Al bonded to 4 O and F, and to Cl of the species", "atoms_like_it_with_itself": 1, "bond_lengths_ang": {"O": [1.81, 1.91, 1.93, 2.19], "F": [1.82], "species Cl": [2.29]}, "height_over_the_clean_face's_outermost_heavy_atom_ang": -1.7, "binding_energy_eV": {"r²SCAN": 81.65, "HSE06": 81.64, "PBEsol": 81.29}, "shifts": [{"from": "the substrate's own line", "eV": {"r²SCAN": 0.47, "HSE06": 0.44, "PBEsol": 0.37}, "initial-state_part_in_r²SCAN_eV": 0.55, "final-state_part_in_r²SCAN_eV": -0.08}], "in_r²SCAN": {"bader_charge_without_and_with_the_hole_e": [2.51, 2.89], "correction_for_the_hole's_images_already_included_eV": 2.84}}, {"line": "O 1s", "atom": "O5", "which_is": "surface O bonded to 3 Al, and to Zr of the species", "atoms_like_it_with_itself": 1, "bond_lengths_ang": {"Al": [1.9, 1.93, 1.97], "species Zr": [2.5]}, "height_over_the_clean_face's_outermost_heavy_atom_ang": -1.7, "binding_energy_eV": {"r²SCAN": 537.42, "HSE06": 537.44, "PBEsol": 537.44}, "shifts": [{"from": "the substrate's own line", "eV": {"r²SCAN": -0.3, "HSE06": -0.28, "PBEsol": -0.3}, "initial-state_part_in_r²SCAN_eV": -0.04, "final-state_part_in_r²SCAN_eV": -0.26}], "in_r²SCAN": {"bader_charge_without_and_with_the_hole_e": [-1.63, -0.95], "correction_for_the_hole's_images_already_included_eV": 2.86}}, {"line": "F 1s", "atom": "F6", "which_is": "surface F bonded to Al, and to Zr of the species", "atoms_like_it_with_itself": 1, "bond_lengths_ang": {"Al": [1.78], "species Zr": [2.14]}, "height_over_the_clean_face's_outermost_heavy_atom_ang": 0.3, "binding_energy_eV": {"r²SCAN": 691.79, "HSE06": 691.75, "PBEsol": 691.71}, "in_r²SCAN": {"bader_charge_without_and_with_the_hole_e": [-0.81, -0.04], "correction_for_the_hole's_images_already_included_eV": 3.02}}, {"line": "O 1s", "atom": "O7", "which_is": "surface O bonded to 2 Al", "atoms_like_it_with_itself": 1, "bond_lengths_ang": {"Al": [1.79, 1.79]}, "height_over_the_clean_face's_outermost_heavy_atom_ang": -4.2, "binding_energy_eV": {"r²SCAN": 537.26, "HSE06": 537.24, "PBEsol": 537.25}, "shifts": [{"from": "the substrate's own line", "eV": {"r²SCAN": -0.46, "HSE06": -0.48, "PBEsol": -0.49}, "initial-state_part_in_r²SCAN_eV": -0.28, "final-state_part_in_r²SCAN_eV": -0.18}], "in_r²SCAN": {"bader_charge_without_and_with_the_hole_e": [-1.66, -0.94], "correction_for_the_hole's_images_already_included_eV": 2.67}}], "agreement_of_the_functionals": {"shifts_whose_sign_they_agree_on": 6, "shifts_whose_sign_they_disagree_on": 0, "their_mean_span": "0.05 eV, or 9% of the shifts' mean size"}, "clean_face's_top_atoms'_binding_energies_in_r²SCAN_eV": ["F bonded to 2 Al, 0.0 Å deep: 692.31", "F bonded to 2 Al, 1.3 Å deep: 693.33", "Al bonded to 2 F and 2 O, 1.0 Å deep: 81.18", "Al bonded to 2 F and 2 O, 2.4 Å deep: 81.94", "O bonded to 3 Al, 2.1 Å deep: 537.58", "O bonded to 3 Al, 2.3 Å deep: 538.76", "F bonded to Al, 0.5 Å deep: 690.53", "F bonded to Al, 1.5 Å deep: 691.86", "Al bonded to 2 F and 3 O, 1.5 Å deep: 81.08", "Al bonded to F and 4 O, 2.0 Å deep: 82.10", "Al bonded to 4 O and 2 F, 2.7 Å deep: 81.97", "Al bonded to 4 O, 2.9 Å deep: 80.53", "Al bonded to 4 O, 2.7 Å deep: 81.53"], "structure": {"about": "In Å, with z along the outward normal. The atoms with lines are numbered, and the rest of the species and the slab's nearest atoms follow.", "cell_ang": [[10.363, 0.0, 0.0], [-0.074, 10.699, 0.0], [0.0, 0.0, 25.0]], "atoms": ["Zr1 0.00 0.00 0.00", "Cl2 -2.08 1.49 -0.21", "Cl3 -0.24 -0.31 2.28", "Al4 -1.72 1.39 -2.47", "O5 -0.63 -0.20 -2.41", "F6 -1.57 -1.38 -0.46", "O7 -4.48 -1.10 -4.98", "Cl 1.31 -1.92 -0.64", "Cl 1.77 1.55 -0.06", "Al -1.13 -2.07 -2.05", "Al -2.95 -0.85 -4.08", "Al -5.79 -1.78 -3.96", "O -3.20 0.45 -2.94", "F -0.31 2.47 -2.07", "Al 0.24 0.01 -4.08", "O -2.81 2.85 -3.05", "O -0.67 1.68 -4.36", "Al -5.25 0.63 -6.25", "F -1.50 -3.65 -1.16", "O -1.31 -0.93 -4.83", "Al -4.18 1.81 -3.50", "O -4.05 1.57 -5.23", "F 1.38 -1.32 -3.87", "O -6.33 -0.49 -3.03", "O 1.60 1.14 -3.37", "F -4.94 -3.03 -3.02", "O -4.13 -0.15 -7.68", "O -2.62 -2.25 -3.05", "Al 0.70 2.66 -3.50", "O -0.01 -3.28 -3.03", "Al -3.43 -3.69 -3.78", "O -7.04 -2.82 -4.61", "O -6.54 -0.27 -7.24"]}, "run_times": ["the ground state of a slab in VASP, in PBEsol and then r²SCAN and then HSE06, with its answer to a field (108 atoms): 866 s on 16 vCPUs (AMD EPYC).", "a core hole of a slab in VASP, in PBEsol and then r²SCAN and then HSE06, 7 runs (108 atoms): 371 to 761 s each on 16 vCPUs (AMD EPYC, Intel Xeon)."]}